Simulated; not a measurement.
{"formula": "Ba4ZnBi4", "space_group": "P4_2/nmc", "property": "Bader charges", "method": {"name": "r²SCAN+rVV10, with Bader's analysis of the density", "program": "our DFT code", "known_error": "In our tests on over 100 crystals, our DFT code's and VASP's mean charges of an element differed by 0.01 e in the median, and by about 0.3 e at most, in perchlorates, where our DFT code's match a calculation with all the electrons."}, "notes": ["A Bader charge is not an oxidation state: in a salt it's usually smaller, and in an alloy it also counts how the atoms share the space.", "Our own script averages the atoms' charges, and gives any maximum of the density on a bond between two like atoms of a non-metal or metalloid to those atoms.", "Electrons between the atoms, as in an electride, count as an atom's unless the density has a maximum there.", "The values leave out spin–orbit coupling."], "structure": {"origin_choice": 2, "cell": {"a": 10.091, "c": 7.223}, "sites": [["Ba", "8g", 0.25, 0.0127, 0.5448], ["Zn", "2a", 0.75, 0.25, 0.75], ["Bi", "8g", 0.25, 0.517, 0.0428]], "relaxed_in": "r²SCAN+rVV10", "starting_structure": "a calculated one from the Alexandria database"}, "values": {"mean_charges_e": {"Ba": 1.27, "Zn": 0.03, "Bi": -1.28}, "mean_basin_volumes_Å3": {"Ba": 31.5, "Zn": 18.2, "Bi": 55.9}}, "ground_state": {"method": "r²SCAN+rVV10", "program": "our DFT code", "energy_above_hull_meV_per_atom": 93, "magnetic_order": "none"}, "run_times": {"this_property": ["Our DFT code, r²SCAN+rVV10 single point with Bader charges (18 atoms, 175 k-points): 15 s on 16 vCPUs (AMD EPYC)."]}}